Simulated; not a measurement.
{"formula": "Sb2Te3", "space_group": "R-3m", "property": "point defect", "of": {"defect": "N on Te's site", "site": ["Te", "6c", 0, 0, 0.2148]}, "method": {"name": "HSE06 supercell at one k-point, with the atoms relaxed from where r²SCAN+rVV10 left them after a search in PBEsol, and corrected for its size, with r²SCAN+rVV10's changes of energy in a larger supercell of 95 atoms", "program": "VASP 6.6.1, with our DFT code for the band gap and the permittivities, and pydefect 0.10.1 for the correction", "known_error": "Only two deep acceptors' levels were checked, which were 0.06 and 0.13 eV deeper than measured; those tests had no larger supercell and no relaxation in the hybrid."}, "notes": ["Only the nearest neighbours are listed, so longer bonds may be left out. An element's sites are numbered in the order in which the structure lists them.", "A shallow level's depth isn't the hybrid's own, since the model takes its mass and permittivity from the study in r²SCAN.", "The remaining notes are on the crystal's structure and ground state.", "The ground state's two gaps alone don't show whether spin–orbit coupling has inverted the bands.", "Without spin–orbit coupling, a narrow gap in r²SCAN+rVV10 of a compound of Sb, Te, Hg or Tl can be too wide as well as too narrow.", "With spin–orbit coupling a gap in r²SCAN+rVV10 is usually too narrow, unless the bands are inverted, so it needn't be nearer the real one than the gap without."], "caution": "The crystal's structure or ground state is in some doubt; see the notes after the results.", "values": {"host_band_gap_eV": 0.45, "stable_charges": [0, -1], "transition_levels": [{"charges": "0/-1", "above_valence_band_eV": 0.0, "below_conduction_band_eV": 0.45, "kind": "shallow acceptor"}]}, "structure": {"cell": {"a": 4.284, "c": 30.999}, "sites": [["Sb", "6c", 0, 0, 0.3971], ["Te", "3a", 0, 0, 0], ["Te", "6c", 0, 0, 0.2148]], "relaxed_in": "r²SCAN+rVV10", "starting_structure": "a measured one from the Crystallography Open Database"}, "ground_state": {"method": "r²SCAN+rVV10", "program": "our DFT code", "energy_above_hull_meV_per_atom": 0, "magnetic_order": "none"}, "notes_on_the_results": {"notes": ["Charges from +1 to −1 were calculated, in a supercell of 50 atoms whose images lie 11.3 Å apart. There, at one mean-value k-point, away from Γ, VASP relaxed 21 defect structures with PBEsol, and then, with r²SCAN+rVV10, the best at each charge that the defect held. A relaxation stops, often at its first step in the second functional, once it is predicted to gain under 4 meV more in the first or 8 meV in the second, and that gain is counted. One that runs out of steps may have up to 50 meV left. The size correction (after Kumagai and Oba) uses a static permittivity of 26 to over 200 by axis, from our DFT code's perturbation theory with r²SCAN. That functional gives this crystal a direct gap of only 0.31 eV, so the permittivity is a rough one, from a coarse k-mesh that avoids the points of high symmetry. Each of two sites of Te had its own search through the charges. The numbers here are for the site Te2, on which the defect costs least in r²SCAN+rVV10, to within 0.05 eV, at a charge of −1.", "VASP then relaxed the perfect cell and four of the defect's structures in HSE06, on the same lattice but without dispersion forces. The perfect cell's atoms moved by up to 0.06 Å, which gained 0.09 eV, and the defect's structures were given the same moves beforehand. The valence-band top is the perfect cell's highest level, moved by r²SCAN's step from its k-point to the true top. The gap of 0.45 eV is HSE06's by our DFT code on r²SCAN's structure, plus the 0.01 eV by which relaxing widened it at the cell's k-point. These values leave out spin–orbit coupling, which narrows the ground state's gap by 0.20 eV.", "With r²SCAN+rVV10, VASP also relaxed the states that are stable or nearly so in a larger supercell, of 95 atoms whose images lie 14.9 Å apart, and corrected them likewise. That changed their energies by −0.01 eV at −1. HSE06 wasn't run in that cell, and its energies at those charges are given the same changes.", "As the Fermi level rises through the gap, the defect's charge goes from 0 to −1. (0/−1) is shallow: no deeper state of its hole was found, and a hydrogen-like model with a calculated band mass of 0.14 free-electron masses binds it by under 0.01 eV. No positive state was found to be stable in the gap (though the crossing (+1/−1) lies only 0.40 eV inside the valence band).", "Counting from the valence-band top, the study from r²SCAN+rVV10's energies, in HSE06's gap of 0.44 eV on r²SCAN's structure, has (0/−1) shallow, under 0.01 eV from the valence-band top by a hydrogen-like model.", "At a charge of −1, it has 3 Sb at 2.12 Å, where Te had 3 Sb at 2.98 Å, and lies 1.0 Å off the site.", "The defect's own relaxation in HSE06 gained 0.11 eV at +1, 0.12 eV at 0 and 0.06 eV at −1.", "The levels on the other site are only for information, and are from r²SCAN+rVV10's energies in the first supercell, counted from HSE06's valence-band top. On Te1 it costs 0.04 eV more in mid-gap, and has (0/−1) shallow, under 0.01 eV from the valence-band top by a hydrogen-like model.", "These further numbers aren't settled. Another state at a charge of 0 isn't counted, since some of the charge is in a band. If it is counted, then by HSE06's own states, at +1, 0 and −1, (0/−1) lies 0.17 eV inside the valence band. The energy of so spread a hole depends on the cell. At its one k-point, the perfect crystal's highest filled level lies 0.28 eV below the valence-band top, and the hole gains up to 0.08 eV by exchange with itself.", "The remaining notes are on the crystal's structure and ground state.", "Learned potentials relaxed some other structures of this formula and put them higher, and DFT didn't calculate them, so one may still be lower."]}, "run_times": {"this_property": ["Our DFT code, r²SCAN single point, 2 runs (5 atoms): 3 s (64 k-points) and 5 s (338 k-points) on 4 vCPUs (AMD EPYC 9R45).", "Our DFT code, r²SCAN single point with band energies (5 atoms, 169 k-points, bands at 88 k-points): 3 s on 16 vCPUs (Intel Xeon).", "Our DFT code, r²SCAN single point with band energies, 4 runs (5 atoms): from 3 s (121 k-points, bands at 4 k-points) to 5 s (169 k-points, bands at 23 k-points) on 4 vCPUs, summing to 16 s.", "Our DFT code, HSE06 single point with band energies (5 atoms, 100 k-points, bands at 8 k-points): 64 s on 16 vCPUs (AMD EPYC).", "Our DFT code, r²SCAN DFPT permittivity and Born charges with their ground state (5 atoms, 50 k-points): 73 s on 4 vCPUs (AMD EPYC).", "Our DFT code, r²SCAN DFPT Γ-point phonons with their ground state (5 atoms, 50 k-points): 2.5 min on 4 vCPUs (AMD EPYC).", "pydefect, finite-size charge corrections, 21 runs: 2 to 4 s each on 4 vCPUs, summing to 52 s.", "Its runs, timed or not, include those on the perfect crystal, and the semilocal search for the defect's structures."]}}